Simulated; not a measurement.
{"formula": "K2Li(SCN)3", "space_group": "Pna2_1", "property": "electric field gradients and quadrupole couplings", "method": {"name": "r²SCAN", "program": "dft", "known_error": "In our tests on 74 crystals, 83 quadrupole couplings of various elements lay typically 10% from the measured ones, and within 25% four times in five, though small ones can be far off."}, "notes": ["The gradients are for atoms at rest. Vzz is the tensor's principal value of largest size. A coupling is the size of eQVzz/h, for the isotope's tabulated quadrupole moment Q (Stone, IAEA, INDC(NDS)-0833, 2021). A site's number counts its element's sites in the structure's order.", "The remaining notes are on the crystal's structure and ground state.", "The gap in r²SCAN is typically 20 to 30% too narrow, by our tests."], "structure": {"cell": {"a": 12.091, "b": 9.506, "c": 8.515}, "sites": [["K", "4a", 0.1713, 0.118, 0], ["K", "4a", 0.1764, 0.1341, 0.4999], ["Li", "4a", 0.0853, 0.4655, 0.6466], ["C", "4a", 0.042, 0.7695, 0.2571], ["C", "4a", 0.1142, 0.7498, 0.7473], ["C", "4a", 0.1325, 0.4347, 0.2934], ["N", "4a", 0.0486, 0.2755, 0.7457], ["N", "4a", 0.1437, 0.4319, 0.4306], ["N", "4a", 0.161, 0.6413, 0.7407], ["S", "4a", 0.0478, 0.8988, 0.7554], ["S", "4a", 0.1155, 0.4388, 0.1038], ["S", "4a", 0.1667, 0.8319, 0.272]], "relaxed_in": "r²SCAN", "starting_structure": "a calculated one from the Materials Project"}, "values": {"sites": {"K1": {"Vzz_1e21_V_per_m2": 1.03, "asymmetry": 0.72, "isotope": "39K", "quadrupole_coupling_size_MHz": 1.51, "highest_NQR_line_MHz": 0.816}, "K2": {"Vzz_1e21_V_per_m2": -1.2, "asymmetry": 0.49, "isotope": "39K", "quadrupole_coupling_size_MHz": 1.75, "highest_NQR_line_MHz": 0.909}, "Li": {"Vzz_1e21_V_per_m2": 0.155, "asymmetry": 0.29, "isotope": "7Li", "quadrupole_coupling_size_MHz": 0.15, "highest_NQR_line_MHz": 0.076}, "C1": {"Vzz_1e21_V_per_m2": -3.65, "asymmetry": 0.12}, "C2": {"Vzz_1e21_V_per_m2": -3.68, "asymmetry": 0.13}, "C3": {"Vzz_1e21_V_per_m2": -3.59, "asymmetry": 0.01}, "N1": {"Vzz_1e21_V_per_m2": -3.94, "asymmetry": 0.07, "Vzz_axis": "towards a neighbouring C", "isotope": "14N", "quadrupole_coupling_size_MHz": 1.95, "highest_NQR_line_MHz": 1.49}, "N2": {"Vzz_1e21_V_per_m2": -4.0, "asymmetry": 0.03, "Vzz_axis": "towards a neighbouring C", "isotope": "14N", "quadrupole_coupling_size_MHz": 1.98, "highest_NQR_line_MHz": 1.5}, "N3": {"Vzz_1e21_V_per_m2": -4.04, "asymmetry": 0.07, "Vzz_axis": "towards a neighbouring C", "isotope": "14N", "quadrupole_coupling_size_MHz": 2.0, "highest_NQR_line_MHz": 1.54}, "S1": {"Vzz_1e21_V_per_m2": 21.7, "asymmetry": 0.01, "isotope": "33S", "quadrupole_coupling_size_MHz": 36.3, "highest_NQR_line_MHz": 18.2}, "S2": {"Vzz_1e21_V_per_m2": 22.0, "asymmetry": 0.06, "isotope": "33S", "quadrupole_coupling_size_MHz": 36.8, "highest_NQR_line_MHz": 18.4}, "S3": {"Vzz_1e21_V_per_m2": 21.3, "asymmetry": 0.04, "isotope": "33S", "quadrupole_coupling_size_MHz": 35.7, "highest_NQR_line_MHz": 17.9}}}, "ground_state": {"method": "r²SCAN", "program": "dft", "energy_above_hull_meV_per_atom": 59, "magnetic_order": "none"}, "notes_on_the_results": {"notes": ["By Löwdin's projections, N1's p orbital along the axis of Vzz holds 1.45 electrons, and the two across it 1.27 each on average; N2's p orbital along the axis of Vzz holds 1.46 electrons, and the two across it 1.27 each on average; N3's p orbital along the axis of Vzz holds 1.45 electrons, and the two across it 1.27 each on average. These counts move charge from anions to cations, so they compare only between sites with like neighbours, and to about 0.03 electron. In our tests an imbalance of under 0.2 electron followed the gradient poorly."]}, "run_times": {"this_property": ["r²SCAN single point with electric field gradients (48 atoms, 54 k-points): 28 s on 16 vCPUs (AMD EPYC).", "r²SCAN single point (48 atoms, 54 k-points): 34 s on 16 vCPUs (AMD EPYC).", "Together these used 17 vCPU-minutes."]}}